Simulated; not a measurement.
{"formula": "NpAsTe", "space_group": "P2_1/m", "property": "orbital make-up of the electronic states", "method": {"name": "r²SCAN+rVV10, with Löwdin's projections of the states", "program": "our DFT code", "known_error": "In our tests on 61 crystals, our DFT code and VASP agreed within 0.05 eV on a centre and 1 point on a share nine times in ten, but another choice of orbitals often changes a share by 10 to 60% of itself, and typically moves a centre by 0.1 eV, or by 0.3 for an early metal's d and 0.7 for a metal's p."}, "notes": ["Our DFT code projects the states on free atoms' orbitals, made orthogonal by Löwdin's method, and our own script averages over energy, so counts and shares are approximate.", "A shell's centre is the mean energy of the middle 80% of its filled states, over all its element's atoms, and its marks are the means around their 10% and 90% points. Its count includes its share of the bonds, so a formally empty shell has one too.", "Energies are from the Fermi level, and states are counted down to −12 eV, or −17 for Np 6d, As 4s, As 4p, Te 5s and Te 5p. A shell may have gaps between its marks, so its centre is a mean and needn't be a level. Weight in a distant band can pull a mark far out, and the centre too.", "In reality the 5f states of Np are much changed by spin–orbit coupling and by correlation, which are left out, so their figures are only a rough guide.", "Densities of states are of both spins, and are converged to about 5%, except beside narrow peaks and in dips. Those at the Fermi level are averaged over about 0.1 eV, so beside a steep edge they take in its tail.", "The rest of the states lies in shells that aren't named, such as most elements' outer s, or in no orbital, as between the atoms. Most metals' empty p shells aren't projected on, so their neighbours' counts and shares take in part of that weight.", "The d shell of Np is wide enough to take in part of the neighbours' states, so its weight in the filled states and at the Fermi level can be too high.", "These states are calculated without spin–orbit coupling, which would split Te 5p.", "The remaining notes are on the crystal's structure and ground state.", "A partly filled 5f shell has several states in r²SCAN, and a calculation can end in one that is up to 0.1 eV per atom above the lowest, with another gap and another ranking of the magnetic orders. In our tests, r²SCAN's volumes for metals with moments on uranium, plutonium or americium ran from 6% too small to 15% too large. An order of the 5f electrons can distort a crystal far more here than it really does: in our tests it strained a cubic one by 3.5%.", "The ground state's moments on neptunium are the spins alone, without the orbital moments that spin–orbit coupling brings. The real moments on neptunium, and their order, may be quite different, and in many such metals they vanish.", "DFT can miss strong correlation in the 5f bands of neptunium, so the real states at the Fermi level may be quite different.", "r²SCAN+rVV10 can give a metal moments that are too large, or that the real one lacks, and can choose the wrong order."], "structure": {"cell": {"a": 4.162, "b": 4.134, "c": 9.082, "beta": 91.31}, "sites": [["Np", "2e", 0.239, 0.25, 0.2531], ["As", "2e", 0.7152, 0.25, 0.9994], ["Te", "2e", 0.2537, 0.25, 0.626]], "relaxed_in": "r²SCAN+rVV10", "starting_structure": "a calculated one from the Materials Project"}, "values": {"filled_shells": {"Np 6d": {"electrons_per_atom": 2.4, "centre_eV": null, "lower_mark_eV": null, "upper_mark_eV": -1.0}, "Np 5f": {"electrons_per_atom": 4.1, "centre_eV": -0.71, "lower_mark_eV": -1.8, "upper_mark_eV": -0.3}, "As 4s": {"electrons_per_atom": 1.6, "centre_eV": -10.58, "lower_mark_eV": -12.4, "upper_mark_eV": -6.5}, "As 4p": {"electrons_per_atom": 3.3, "centre_eV": -2.82, "lower_mark_eV": -5.9, "upper_mark_eV": -1.1}, "Te 5s": {"electrons_per_atom": 1.6, "centre_eV": -10.92, "lower_mark_eV": -11.5, "upper_mark_eV": -9.6}, "Te 5p": {"electrons_per_atom": 4.2, "centre_eV": -2.59, "lower_mark_eV": -4.4, "upper_mark_eV": -1.0}}, "states_at_the_fermi_level_per_eV_per_atom": 0.26, "mean_states_per_eV_per_atom_in_ranges_from_the_fermi_level": {"−1.5 to 0 eV": 1.17, "−0.3 to 0 eV": 0.55, "0 to 0.3 eV": 0.19, "0 to 1.5 eV": 0.63}, "shares_at_the_fermi_level_percent": {"Np 5f": 43, "Te 5p": 22, "As 4p": 20, "Np 6d": 11, "As 4s": 2, "Te 5s": 1, "the rest": 2}, "states_at_the_fermi_level_per_eV_per_atom_of_its_element": {"Np 6d": 0.087, "Np 5f": 0.34, "As 4s": 0.015, "As 4p": 0.16, "Te 5s": 0.004, "Te 5p": 0.17}}, "ground_state": {"method": "r²SCAN+rVV10", "program": "our DFT code", "energy_above_hull_meV_per_atom": 0, "magnetic_order": "antiferromagnetic"}, "notes_on_the_results": {"notes": ["Part of Np 6d lies far down, among the s bands, which pull its lower mark down to −10.8 eV, and can pull its centre too, which comes out at −3.60 eV, so neither is given as a value.", "Within 1.5 eV of the Fermi level the density of states, per eV and atom and averaged over about 0.1 eV, is highest (2.71) at −0.55 eV. It stays above half of that from −0.83 to −0.33 eV. Within 1.5 eV of the Fermi level it is lowest (0.18) at +0.15 eV.", "The remaining notes are on the crystal's structure and ground state.", "The crystal's relaxation began in space group P4/nmm with 6 atoms in the primitive cell, and didn't keep that symmetry."]}, "run_times": {"this_property": ["Our DFT code, r²SCAN+rVV10 single point with density of states (12 atoms, 180 k-points, 1,024-point k-mesh for the density of states, spin-polarised): 12 min on 16 vCPUs (AMD EPYC)."]}}